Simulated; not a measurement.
{"formula": "Ir", "space_group": "Fm-3m", "property": "relaxed structure and ground state", "method": {"name": "vdW-DF3-opt2", "program": "VASP 6.6.1", "in_general": "The crystal is relaxed with density functional theory in VASP, a plane-wave PAW code, using vdW-DF3-opt2, a nonlocal van der Waals functional, with spin. DFT starts from a learned potential's guess (PET-MAD or PET-OMat) where that lies near the starting structure, and from the starting structure too where the guess goes far. A few collinear magnetic orders are tried wherever a moment survives, and the relaxation keeps the starting symmetry unless such an order lowers it. All this is at 0 K, for perfectly ordered crystals, without zero-point energy, spin–orbit coupling or a Hubbard U. VASP gives the energies, forces and stresses, and our own optimiser moves the atoms and the cell, with the stress corrected for the finite cutoff."}, "values": {"volume_Å3_per_atom": 14.3, "density_g_per_cm3": 22.33, "formation_energy_eV_per_atom": 0.0, "band_gap_eV": 0.0, "magnetic_order": "none"}, "structure": {"cell": {"a": 3.853}, "sites": [["Ir", "4a", 0, 0, 0]], "relaxed_in": "vdW-DF3-opt2", "starting_structure": "a measured one from the Crystallography Open Database", "before_relaxation": {"space_group": "Fm-3m", "cell": {"a": 3.839}, "sites": [["Ir", "4a", 0, 0, 0]]}}, "measured": ["Measured at an unlisted temperature: a = 3.839 Å (Wyckoff, Crystal Structures, volume 1, 1963; COD 9008470). The relaxed volume is 1.1% larger."], "notes_on_the_results": {"notes": ["Relaxed Ir: space group Fm-3m, 1 atom in the primitive cell, 14.30 Å³ per atom, 22.33 g/cm³", "Neighbours: Ir has 12 Ir at 2.72 Å [cuboctahedron].", "Formation energy: 0.000 eV per atom, from fcc Ir (space group Fm-3m).", "Magnetism: no moments. No lower state came from starting with parallel or opposed spins.", "Band gap (vdW-DF3-opt2): none, so it is a metal. The density of states at the Fermi level, averaged over about 0.1 eV, is 0.95 per eV per atom."]}, "run_times": {"this_calculation": ["VASP, vdW-DF3-opt2 single point, 5 runs (light settings): from 9 s (1 atom, 14×14×14 k-mesh) to 34 s (2 atoms, 1,372 k-points, spin-polarised) on 16 vCPUs, summing to 96 s.", "The learned potential PET-OMat, finite-difference Hessian to precondition DFT's relaxation, 2 runs (1 atom): 9 s each on 4 vCPUs (AMD EPYC).", "VASP, vdW-DF3-opt2 relaxation, 2 runs (1 atom, 3 steps): 33 s (15×15×15 k-mesh) and 37 s (20×20×20 k-mesh) on 16 vCPUs (AMD EPYC).", "VASP, vdW-DF3-opt2 single point with band energies (1 atom, 14×14×14 k-mesh, bands at 232 k-points): 20 s on 16 vCPUs (Intel Xeon).", "Together these used 51 vCPU-minutes."]}}